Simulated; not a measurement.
{"formula": "C12H13BN8", "space_group": "P2_1", "property": "orbital make-up of the electronic states", "method": {"name": "r²SCAN+rVV10, with Löwdin's projections of the states", "program": "our DFT code", "known_error": "In our tests on 61 crystals, our DFT code and VASP agreed within 0.05 eV on a centre and 1 point on a share nine times in ten, but another choice of orbitals often changes a share by 10 to 60% of itself, and typically moves a centre by 0.1 eV, or by 0.3 for an early metal's d and 0.7 for a metal's p."}, "notes": ["Our DFT code projects the states on free atoms' orbitals, made orthogonal by Löwdin's method, and our own script averages over energy, so counts and shares are approximate.", "A shell's centre is the mean energy of the middle 80% of its filled states, over all its element's atoms, and its marks are the means around their 10% and 90% points. Its count includes its share of the bonds, so a formally empty shell has one too.", "Energies are from the valence-band top, and states are counted down to −12 eV. A shell may have gaps between its marks, so its centre is a mean and needn't be a level. Weight in a distant band can pull a mark far out, and the centre too.", "The shares of the highest filled and the lowest empty state are means over any states that are degenerate with them. Those within 0.3 eV can differ, since a flatter band nearby can outweigh that state.", "The rest of the states lies in shells that aren't named, such as most elements' outer s, or in no orbital, as between the atoms.", "The remaining notes are on the crystal's structure and ground state.", "In a crystal of molecules, the gap in r²SCAN+rVV10 was typically 35 to 45% narrower than by G₀W₀ in our tests."], "caution": "Some of these results are doubtful; see the notes after them.", "values": {"filled_shells": {"C 2p": {"electrons_per_atom": 2.7, "centre_eV": -4.95, "lower_mark_eV": -9.6, "upper_mark_eV": -0.4}, "H 1s": {"electrons_per_atom": 0.7, "centre_eV": -6.75, "lower_mark_eV": -10.0, "upper_mark_eV": -4.5}, "B 2p": {"electrons_per_atom": 1.5, "centre_eV": -6.84, "lower_mark_eV": -10.1, "upper_mark_eV": -4.4}, "N 2p": {"electrons_per_atom": 3.6, "centre_eV": -4.91, "lower_mark_eV": -10.2, "upper_mark_eV": -1.4}}, "shares_within_0.3_eV_of_the_valence_band_top_percent": {"C 2p": 93, "N 2p": 6, "the rest": 1}, "shares_within_0.3_eV_of_the_conduction_band_bottom_percent": {"C 2p": 57, "N 2p": 33, "H 1s": 1, "B 2p": 1, "the rest": 9}, "shares_of_the_highest_filled_state_percent": {"C 2p": 93, "N 2p": 6, "the rest": 1}, "shares_of_the_lowest_empty_state_percent": {"C 2p": 56, "N 2p": 34, "H 1s": 1, "the rest": 9}}, "structure": {"cell": {"a": 6.997, "b": 9.891, "c": 9.122, "beta": 93.89}, "sites": [["C", "2a", -0.001, 0, 0.2165], ["C", "2a", 0.0265, 0.0257, 0.6062], ["C", "2a", 0.0769, 0.2923, 0.8154], ["C", "2a", 0.0691, 0.4382, 0.191], ["C", "2a", 0.1251, 0.9092, 0.6402], ["C", "2a", 0.1579, 0.9256, 0.2604], ["C", "2a", 0.3445, 0.6857, 0.0028], ["C", "2a", 0.3688, 0.6279, 0.542], ["C", "2a", 0.387, 0.2606, 0.4475], ["C", "2a", 0.4111, 0.0459, 0.9837], ["C", "2a", 0.4697, 0.2681, 0.5874], ["C", "2a", 0.4883, 0.0471, 0.851], ["H", "2a", -0.0176, 0.1089, 0.2174], ["H", "2a", 0.0387, 0.0974, 0.5185], ["H", "2a", 0.1543, 0.2001, 0.8415], ["H", "2a", 0.1466, 0.4266, 0.0933], ["H", "2a", 0.2359, 0.8627, 0.5807], ["H", "2a", 0.2354, 0.7538, 0.9563], ["H", "2a", 0.2618, 0.5564, 0.5718], ["H", "2a", 0.2966, 0.957, 0.3067], ["H", "2a", 0.2599, 0.3106, 0.401], ["H", "2a", 0.2895, -0.0071, 0.0215], ["H", "2a", 0.4272, 0.3231, 0.6821], ["H", "2a", 0.4464, -0.0054, 0.7507], ["H", "2a", 0.5003, 0.6511, 0.8136], ["B", "2a", 0.2324, 0.6647, 0.2695], ["N", "2a", 0.0656, 0.8553, 0.7683], ["N", "2a", 0.1002, 0.5435, 0.2862], ["N", "2a", 0.1092, 0.7915, 0.2399], ["N", "2a", 0.1487, 0.4152, 0.8306], ["N", "2a", 0.3594, 0.6361, 0.1395], ["N", "2a", 0.373, 0.6834, 0.4064], ["N", "2a", 0.483, 0.6338, 0.9274], ["N", "2a", 0.4898, 0.1724, 0.367]], "relaxed_in": "r²SCAN+rVV10", "starting_structure": "a measured one from the Crystallography Open Database"}, "ground_state": {"method": "r²SCAN+rVV10", "program": "our DFT code", "energy_above_hull_meV_per_atom": 185, "magnetic_order": "none"}, "notes_on_the_results": {"notes": ["What a shell has below the lowest energy that is counted, as in the 2s bands of N, O and F, is left out, so its count can be short. That limit may run through a band here, so the marks and centres of B 2p and N 2p may depend on it."]}, "run_times": {"this_property": ["Our DFT code, r²SCAN+rVV10 single point with density of states (68 atoms, 36 k-points, 288-point k-mesh for the density of states): 4.3 min on 16 vCPUs (AMD EPYC)."]}}